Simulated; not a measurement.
{"title": "Selective deposition: a molecule's loss from a full layer of EtOH [ethanol] on bare Mo(110), by H₂ [hydrogen]", "notation": "A star marks what is bound to the surface. Where an atom or a bond is called the face's, it may be the layer's.", "scope": "Only a few sorts of loss were searched, and “the by-product” is whatever leaves the layer. The co-reactant has to react within the layer. Any that splits elsewhere on the metal and diffuses in is left out. No other isomer of what leaves was searched.", "series": [{"series": "Selective deposition: a molecule's loss from a layer of EtOH [ethanol] on each surface, by H₂ [hydrogen]", "what_changes": "the surface"}, {"series": "Selective deposition: a molecule's loss from a layer of each inhibitor on bare Mo(110), by H₂ [hydrogen]", "what_changes": "the inhibitor"}, {"series": "Selective deposition: a molecule's loss from a layer of EtOH [ethanol] on bare Mo(110), by each co-reactant", "what_changes": "the co-reactant"}], "method": {"slab": "The slab was cut from the bulk crystal, with 4 atomic layers. The lowest 2 are held at the bulk's places. Its pattern was then repeated in a wider cell. It carries a layer of C₂H₅O from EtOH, held by O–Mo bonds (EtOH → C₂H₅O* + ½ H₂), with 9 in the cell, or 5.9 per nm². Learned potentials proposed that packing, and it's full by our own criterion. For each sort of loss up to three molecules were tried, from the half that the potential finds better held (or the nearest pairs, for a disulfide), and the easiest is given. A weaker one may go sooner, and the last ones later. For this record DFT relaxed all but the 44 held atoms of the slab's 160 (Mo₈₈C₁₈H₄₅O₉), in a periodic cell of 12.96 by 13.34 Å at 117° (1.54 nm²) that is 27.5 Å high.", "dft": "Plane-wave PAW DFT, with a cutoff of 540 eV (around which the plane waves fade out), a 2×2 mesh of k-points shifted from Γ by 0.5 and 0.5 of a step, Gaussian smearing of 0.2 eV and a dipole correction. Each gas is one molecule in a box, at the same cutoff. Structures were converged on r²SCAN+rVV10's own forces, to 0.03 eV/Å unless a doubt says otherwise, by our optimiser, in which a learned potential only chooses the next point. Each energy is then a single point with a search for lower electronic states, magnetic ones included. The values in optB88-vdW, rev-vdW-DF2 and RPBE are such single points on r²SCAN+rVV10's structures, and not those methods' own minima or saddles. RPBE has no dispersion term, so can put a state that dispersion binds, as it does a large adsorbed molecule, far too high.", "search_for_poses": "The bound state is the lowest unreacted one that the searches for reactions met, so only places near the reacting sites were tried.", "search_for_reactions": "The sorts of reaction were chosen by rule, from the molecule's groups and the face's sites. Each was searched with the potential PET-MAD (PET-MAD-S 1.6, learned from r²SCAN without spin), with D3(BJ) added, from many docked starts at a few sites of each kind, by climbing from half-made bonds and by driving them. DFT followed the likeliest paths of the likeliest sorts, going by their tops and by how firmly their products are held. A product is its own path's, where one was joined, and a lower one may lie at another site. No barrier was searched for between the gas, the bound state and a path's own start. A lower path, or another reaction altogether, may exist.", "warnings": "The optimiser's points go through the program's interface for dynamics, which can warn of a trajectory's energy whenever the search jumps to an unrelated structure. A real change of electronic state at a given structure shows against its single point, and is then listed as a doubt.", "states": "All of these are r²SCAN+rVV10's, unless a key names another method. An atom's number is its place in the cell, and a bonded neighbour is any atom within about 1.3 times the sum of the covalent radii, which at a saddle can be a mere contact. An imaginary wavenumber is from DFT's curvature along a direction that the optimiser's model gave, so its size is a lower limit. Where a molecule has no bound empty level, its LUMO is a state of its box. The dipole is the whole cell's, and is positive where its positive end is on top. Positions are those of the molecule and the atoms that hold it, with the vacuum along +z."}, "known_errors": ["This method's transition states missed our check against measurements: r²SCAN+rVV10 put 18 of 19, mostly of small molecules on silicon and metals, lower against the gas than experiments do, and was off by 0.38 eV on average (76% of their mean size, or 3.7 decades in a rate at 250 °C), and rev-vdW-DF2 by 0.30 eV (59%). A second check judged r²SCAN+rVV10's mean errors by pass marks that we fixed beforehand. Its measurements are mostly of small molecules, and its desorptions mostly of weakly bound ones, near 200 K. The 55 free-energy barriers to desorption from metals were 22% off, mostly too high, which passes, but is no better than guessing one value for all (rev-vdW-DF2 was 30% off, mostly too low, and misses). Without Au and Ag r²SCAN+rVV10's error is 32%, which would miss. The 31 on bare oxides and graphite were 18% off, which passes (rev-vdW-DF2 was 29% off, and misses). The 20 prefactors of desorption were 1.5 decades off, mostly too high, which only just passes, but is no better than guessing one value for all. The 16 free-energy barriers to a first reaction on metals were 26% off, mostly too low, which misses (rev-vdW-DF2 was 26% off, mostly too low, and misses). The 14 free-energy barriers to a layer's decomposition on metals were 51% off, mostly too high, which misses, and is no better than guessing one value for all (rev-vdW-DF2 was 50% off, and misses). The worst was four times too high, in a perfect layer that left its fragments no free site, and 3 more layers gave no value. The 10 chances that a precursor reacts at a collision were 4.2 decades off, too high in 8, which misses, and is no better than guessing one value for all (rev-vdW-DF2 was 4.0 decades off, too high in 8, and misses). About half of those references are our estimates from the dose that saturates a face, whereas the calculation is for its best site. The 12 chances that H₂ or CH₄ reacts at a collision with a metal were 1.6 decades off, too high in 12, which passes (rev-vdW-DF2 was 1.0 decades off, too high in 10, and passes). The 43 full layers' densities were 27% off, which misses. On metals the outcome was right for 42 of 43 molecules that react on heating, and 18 of 27 that leave whole, which misses. Another 5 of its slowest cases hadn't ended. No rate was checked for a precursor of Mo, Ru or Hf, on a native oxide, or for any precursor on a layer.", "Outside the rates, energies are electronic ones, extrapolated to no smearing, with no zero-point, thermal or entropy terms and no spin–orbit coupling. They hold for this slab and coverage, and the slab's size wasn't varied for this case.", "The layer is one small, perfect patch, and its neighbours' rearranging adds noise to every energy. A molecule beside a gap, a step or an earlier loss may go much sooner. One that has made further bonds to the face or to its neighbours, which this layer leaves out, may go much later.", "These are calculated steps on ideal slabs, and no forecast of whether or where a film grows, even where the methods agree. A rule that we built on such steps called 22 of 50 published cases of selective deposition rightly (44%), where always saying “no selectivity” gets 25."], "doubts": ["Some of these results are doubtful; see the notes after them."], "binding": {"reference": "The binding counts from another form of the surface, 0.16 eV below the prepared one in r²SCAN+rVV10, which was met in this search, so that the surface's own rearrangement isn't taken for binding. “The surface alone” below is that form, whose levels and dipole can differ from the prepared one's.", "value": {"quantity": "adsorption energy, which is negative where it binds. With its sign turned it's the barrier to desorption, if none lies in the way of adsorption", "eV": {"r²SCAN+rVV10": -0.04, "optB88-vdW": -0.07, "rev-vdW-DF2": -0.05, "RPBE": 0.03}, "agreement": "The slab's 3 methods with dispersion agree on the sign, and span 0.03 eV, about a value near zero."}, "held_by": "no bond or hydrogen bond, going by distances", "shortest_distances_Å": {"its H to the face's H": 2.62}, "states": {"the surface alone": {"bonded_neighbours_Å": {"C137": "H141 1.09, H142 1.09, H140 1.09, C138 1.51", "H140": "C137 1.09"}, "bader_charges_e": {"C137": 0.01, "H140": -0.02}, "work_function_eV": 2.28, "dipole_e_Å": 2.18}, "the free molecule": {"bonded_neighbours_Å": {"H161": "H162 0.74"}, "bader_charges_e": {"H161": 0.0}, "homo_lumo_gap_eV": {"r²SCAN+rVV10": 10.91}}, "the bound molecule": {"bonded_neighbours_Å": {"C137": "H141 1.09, H142 1.09, H140 1.09, C138 1.51", "H140": "C137 1.09", "H161": "H162 0.74"}, "bader_charges_e": {"C137": 0.01, "H140": -0.02, "H161": 0.0, "sum over the atoms from the gas": 0.0}, "work_function_eV": 2.29, "dipole_e_Å": 2.17}}, "vibrations": {"method": "r²SCAN+rVV10, harmonic, with imaginary wavenumbers written as negative", "moving_atoms": "H2", "zero_point_energy_less_the_reactants_eV": 0.03, "wavenumbers_per_cm": [4405, 142, 129, 87, 71, -84]}, "positions_Å": "C137 1.18 10.72 16.05; C138 -0.15 11.21 15.51; H140 1.09 10.50 17.12; H141 1.95 11.48 15.91; H142 1.50 9.83 15.52; H161 3.48 10.85 18.13; H162 3.97 10.35 18.39"}, "reactions": [{"sort": "the group's replacement by the co-reactant", "equation": "C₂H₅O* + H₂ → EtOH + H*", "reacting_bonds": {"where_the_product's_search_began": "at a Mo atom bonded to ten Mo and one O, for the first molecule that was tried", "bonds_to_form": ["H162–O115"], "bonds_to_break": ["H161–H162"], "pairs_that_the_search_drew_together": ["H161–Mo82"], "bonds_free_to_break_or_stay": ["O115–Mo82", "O115–Mo83", "O115–Mo87"]}, "outcome": "No path for this step was found, so the barrier is unknown. The search ended thus: “A fragment took another site first.” The product is the lowest that a separate search with the potential found, relaxed by DFT.", "doubts": ["Some of these results are doubtful; see the notes after them."], "reference": "Its energies count from another form of the surface, 0.16 eV below the prepared one in r²SCAN+rVV10.", "values": [{"quantity": "reaction energy with the by-product in the gas, from the reactants apart", "eV": {"r²SCAN+rVV10": 0.46, "optB88-vdW": 0.53, "rev-vdW-DF2": 0.35, "RPBE": -0.95}, "agreement": "The slab's 3 methods with dispersion agree on the sign, and span 0.18 eV, or 39% of r²SCAN+rVV10's value. RPBE, without dispersion, has the opposite sign to r²SCAN+rVV10."}], "states": [{"state": "the surface after the step", "is": "a minimum", "lengths_Å": {"H161–Mo82": 2.1}, "bonded_neighbours_Å": {"Mo82": "H161 2.10, 10 Mo at 2.62 to 3.20", "Mo83": "H161 1.91, O91 2.15, 10 Mo at 2.65 to 3.20", "Mo87": "O99 2.29, 10 Mo at 2.62 to 3.20", "H161": "Mo83 1.91, Mo78 2.04, Mo82 2.10"}, "bader_charges_e": {"Mo82": 0.08, "Mo83": 0.35, "Mo87": 0.14, "H161": -0.5}, "work_function_eV": 2.39, "dipole_e_Å": 2.09, "other_bonds_since_the_reactants": "Mo78–H161 and Mo83–H161 formed"}, {"state": "the leaving gas", "is": "a molecule of C₂H₆O", "lengths_Å": {"H162–O115": 0.96}, "bonded_neighbours_Å": {"O115": "H162 0.96, C114 1.43", "H162": "O115 0.96"}, "bader_charges_e": {"O115": -1.11, "H162": 0.56}, "homo_lumo_gap_eV": {"r²SCAN+rVV10": 6.35}}], "positions_Å": {"the surface after the step": "Mo78 -1.54 7.55 12.65; Mo82 -3.76 9.73 12.59; Mo83 -4.14 7.04 12.63; Mo87 -6.49 9.21 12.59; H161 -3.10 8.15 13.80"}, "notes_on_the_results": {"doubts": ["The search met a form of the surface 0.19 eV below the one that it began from, and energies count from the lower. A state that doesn't share that form may be too high by about as much."]}}], "rates": {"about": "Rates are by transition-state theory, from each named method's energies on r²SCAN+rVV10's structures, with a value for each temperature. The spread is the range of the methods' logarithms. rev-vdW-DF2 and optB88-vdW are close kin, so their agreement shows little. Gases are ideal, with their translation, rigid rotation, symmetry number and spin. Calculated vibrations are r²SCAN+rVV10's harmonic ones, of the whole molecule and of the surface's light atoms that it engages. A small imaginary one counts as real, and any under 50 cm⁻¹ is raised to that. Every site is taken to cover 0.2 nm², to match the calculated one, to ignore its neighbours and to trap each molecule that strikes it while it's empty. Desorption follows from that by detailed balance. “At once” marks a constant over kT/h, about 10¹³ s⁻¹, where this theory fails and no spread is given. A reaction's rate is how fast an unreacted site is converted for good, if that were its only reaction. A layer's group that leaves as a molecule counts as lost only once it's in the gas. The rate includes the wait for a molecule, so it can't exceed the collisions, and methods that all reach that limit may still differ on the barrier. Tunnelling, other conformers and a weakly bound molecule's free gliding are left out, so the spread isn't the whole error. These are single steps on an ideal face, and not rates of growth.", "celsius": [150, 250, 350, 450], "gas_pressure_Pa": 10, "log10_collisions_with_a_site_per_second": [5.3, 5.2, 5.2, 5.1], "the_whole_molecule": {"vibrations": "calculated", "entropy_of_adsorption_J_per_mol_K_at_250_C_and_1_bar": -51, "desorption": {"log10_prefactor_per_second_at_250_C": 11.7, "log10_rate_constant_per_second": {"r²SCAN+rVV10": [12.2, 12.1, 12.0, 11.9], "rev-vdW-DF2": [12.1, 12.0, 12.0, 11.9], "optB88-vdW": [11.8, 11.8, 11.8, 11.7], "spread": [0.4, 0.3, 0.2, 0.2]}}, "log10_share_of_sites_taken_if_it_did_not_react": {"r²SCAN+rVV10": [-6.9, -6.9, -6.8, -6.8], "rev-vdW-DF2": [-6.8, -6.8, -6.8, -6.7], "optB88-vdW": [-6.6, -6.6, -6.6, -6.6], "spread": [0.3, 0.3, 0.2, 0.2]}}, "reactions": [{"equation": "C₂H₅O* + H₂ → EtOH + H*", "note": "No path was found, so it has no rate."}]}, "notes_on_the_results": {"doubts": ["The layer is crowded, in that its weakest molecule gains 1.0 eV less than a lone one in r²SCAN+rVV10. Any one molecule's loss can relieve that, so a fast loss may only thin the layer."]}, "run_times": ["r²SCAN+rVV10 relaxation, with the learned potential PET-MAD choosing the steps, 8 runs (153 to 162 atoms): 261 to 813 s each on 16 vCPUs (AMD EPYC, Intel Xeon).", "r²SCAN+rVV10 single point, with a search for lower electronic states, 9 runs (153 to 162 atoms): 1,136 to 2,398 s each on 16 vCPUs (AMD EPYC, Intel Xeon).", "r²SCAN+rVV10 relaxation of a molecule in the DFT code, with the learned potential PET-MAD choosing the steps, 2 runs (2 to 9 atoms): 13 to 42 s each on 8 vCPUs (AMD EPYC, Intel Xeon).", "r²SCAN+rVV10 single point of a molecule in the DFT code, with a search for lower electronic states, 2 runs (2 to 9 atoms): 18 to 35 s each on 8 vCPUs (AMD EPYC, Intel Xeon).", "search for the step's paths with the learned potential PET-MAD and D3(BJ) (162 atoms): 7,242 s on 32 vCPUs (AMD EPYC).", "r²SCAN+rVV10 search for saddles and their ends in the DFT code, with the learned potential PET-MAD choosing the steps (162 atoms): 6,289 s on 16 vCPUs (AMD EPYC).", "search for the lowest product with the learned potential PET-MAD and D3(BJ) (162 atoms): 404 s on 32 vCPUs (AMD EPYC).", "r²SCAN+rVV10 search near a path's top in the DFT code, with the learned potential PET-MAD choosing the steps (162 atoms): 634 s on 16 vCPUs (AMD EPYC).", "rev-vdW-DF2 single point, with a search for lower electronic states, 4 runs (153 to 162 atoms): 547 to 599 s each on 16 vCPUs (AMD EPYC).", "optB88-vdW single point, with a search for lower electronic states, 4 runs (153 to 162 atoms): 552 to 635 s each on 16 vCPUs (AMD EPYC).", "RPBE single point, with a search for lower electronic states, 4 runs (153 to 162 atoms): 469 to 1,190 s each on 16 vCPUs (AMD EPYC, Intel Xeon).", "anneals by molecular dynamics, and relaxations with a learned potential, and not DFT (153 atoms): 18 s on one shared H100.", "rev-vdW-DF2 single point of a molecule in the DFT code, with a search for lower electronic states, 2 runs (2 to 9 atoms): 10 to 14 s each on 8 vCPUs (AMD EPYC).", "optB88-vdW single point of a molecule in the DFT code, with a search for lower electronic states, 2 runs (2 to 9 atoms): 10 to 14 s each on 8 vCPUs (AMD EPYC).", "RPBE single point of a molecule in the DFT code, with a search for lower electronic states, 2 runs (2 to 9 atoms): 6 to 9 s each on 8 vCPUs (AMD EPYC).", "r²SCAN+rVV10 force constants by finite differences in the DFT code, 3 runs (153 to 162 atoms): 323 to 3,483 s each on 16 vCPUs (AMD EPYC, Intel Xeon).", "r²SCAN+rVV10 force constants by finite differences in the DFT code, 2 runs (2 to 9 atoms): 25 to 466 s each on 8 vCPUs (AMD EPYC, Intel Xeon)."]}